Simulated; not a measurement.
{"formula": "Ca3SnSe4", "space_group": "Cmmm", "property": "refractive index and optical absorption", "method": {"name": "r²SCAN+rVV10 by independent particles, moved to HSE06's gap, without excitons, local fields, phonons or spin–orbit coupling", "program": "dft", "known_error": "In our tests on 54 crystals with direct gaps over 1.2 eV, it missed the refractive index measured below the gap by 3% on average, while Abbe numbers were about a quarter too high, and absorption near the edge was often only half the measured."}, "notes": ["The onsets share the error of HSE06's gap. In our tests on 150 semiconductors to which it gave 1 to 4 eV, HSE06 missed the measured gap by 0.3 eV on average, and was up to about 1 eV too narrow in ionic ones.", "Coordinates of k are in the reciprocal axes of the conventional cell.", "The remaining notes are on the crystal's structure and ground state.", "The gap in r²SCAN+rVV10 is typically 20 to 30% too narrow, by our tests."], "caution": "The crystal's structure or ground state is in some doubt; see the notes after the results.", "values": {"refractive_index_at_long_wavelengths": 2.63, "electronic_permittivity": 6.91, "refractive_index_at_589_nm": 2.88, "refractive_index_at_589_nm_by_polarisation": {"along a": 2.9, "along b": 2.85, "along c": 2.9}, "birefringence_at_long_wavelengths": 0.019, "birefringence_at_589_nm": 0.049, "abbe_number": null, "onset_of_direct_absorption_at_1_per_μm_eV": 2.52, "onset_above_band_gap_eV": 0.13, "onset_of_direct_absorption_at_10_per_μm_eV": 3.13, "direct_absorption_at_589_nm_per_μm": 0, "efficiency_of_an_ideal_solar_cell_0.5_μm_thick_by_direct_absorption_percent": 11.6}, "structure": {"cell": {"a": 8.431, "b": 11.904, "c": 4.198}, "sites": [["Ca", "2a", 0, 0, 0], ["Ca", "4f", 0.25, 0.25, 0.5], ["Sn", "2b", 0.5, 0, 0], ["Se", "4h", 0.2448, 0, 0.5], ["Se", "4i", 0, 0.2479, 0]], "relaxed_in": "r²SCAN+rVV10", "starting_structure": "a calculated one from the Alexandria database"}, "ground_state": {"method": "r²SCAN+rVV10", "program": "dft", "energy_above_hull_meV_per_atom": 39, "magnetic_order": "none"}, "notes_on_the_results": {"notes": ["Every transition is moved up by 0.29 eV, which makes the least direct gap 2.41 eV, as in HSE06. That is also its band gap, to within 0.02 eV.", "The transition across r²SCAN+rVV10's least direct gap, at the zone-boundary point k = (0.5, 0.5, 0), is allowed: its Kane energy 2|p|²/m is 1.05 eV, as a mean over polarisations (2.6 along a, 0.59 along b and 0.00 along c).", "Some polarisation reaches 1 per μm at 2.44 eV, and at 2.78 eV all of them do, a spread of 0.34 eV. By axis, it is first reached at 2.44 eV along a, 2.78 eV along b and 2.77 eV along c.", "Up to 9 eV, the mean ε₂, smoothed by 0.1 eV, has a peak of 15 at 4.7 eV.", "The mean index rises by 0.2727 from 656 to 486 nm, for an Abbe number of 6.9, which doesn't count, since the crystal absorbs at or near those wavelengths.", "Sunlight (AM1.5G) offers 7.6 mA/cm² above the band gap of 2.39 eV, of which a film 500 nm thick on a mirror, with no reflection at its front, absorbs 6.0. With only the radiative loss of a perfect absorber with that gap, a film's efficiency would be 11.6%.", "The remaining notes are on the crystal's structure and ground state.", "Another structure of this formula, one from Alexandria in space group P4/mmm, lies 18 meV per atom below the crystal."]}, "run_times": {"this_property": ["HSE06 single point with band energies (8 atoms, 54 k-points, bands at 6 k-points): 20 s on 16 vCPUs (AMD EPYC).", "r²SCAN+rVV10 single point with independent-particle optics (8 atoms, 105 k-points, 108 bands, k·p interpolation between the k-points): 44 s on 4 vCPUs (Intel Xeon).", "r²SCAN+rVV10 single point with independent-particle optics (8 atoms, 105 k-points, 1 k-point for the optics, 30 empty bands): 21 s on 4 vCPUs (Intel Xeon).", "Together these used 9.7 vCPU-minutes."]}}